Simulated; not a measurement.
{"material": "amorphous Zn₆₉In₂₀Ga₆Si₅ oxide", "nominal_atomic_percent": {"Ga": 2.75, "In": 9.17, "O": 54.13, "Si": 2.29, "Zn": 31.65}, "how_its_cells_were_made": "The learned potential PET-MAD-S 1.6 cooled 6 melts of about 100 atoms (starting temperature 2800 to 3300 K) at 61 to 190 K/ps, with its pressure corrected to DFT's, to 45% of their starting temperature, and then to 300 K in a few ps. VASP, in r²SCAN+rVV10 without spin, then relaxed each glass's atoms and volume at 0 K. Springs kept the hot anions from pairing. So fast a quench leaves more disorder than a real glass has, and the composition may really crystallise or unmix.", "cell": "Number 6 of 6. One cell's values scatter about the glass's.", "atoms_in_the_cell": {"Ga": 3, "In": 9, "O": 53, "Si": 2, "Zn": 31}, "structure": {"method": "A learned potential's quench, last relaxed in r²SCAN+rVV10 by our DFT code.", "cubic_cell_side_angstrom": 10.751, "positions_angstrom": {"Ga": [[6.79, 8.96, 4.53], [10.35, 3.76, 10.35], [1.08, 8.8, 9.65]], "In": [[3.03, 4.97, 5.13], [0.42, 2.17, 4.91], [9.47, 0.54, 9.13], [3.78, 2.44, 7.1], [6.68, 10.22, 10.58], [9.62, 9.01, 1.43], [2.74, 10.1, 1.12], [7.66, 5.36, 0.81], [4.05, 10.4, 8.92]], "O": [[4.5, 2.69, 9.17], [2.1, 2.98, 5.85], [4.5, 4.63, 3.75], [9.94, 2.01, 10.72], [2.94, 8.95, 9.92], [5.96, 9.72, 8.59], [2.45, 9.43, 3.03], [0.52, 4.83, 1.02], [1.02, 3.91, 9.2], [9.07, 4.97, 9.93], [7.33, 7.03, 4.88], [4.57, 1.5, 3.76], [7.96, 9.41, 6.13], [7.11, 3.65, 4.76], [7.96, 7.09, 8.33], [9.39, 1.38, 7.27], [0.88, 8.84, 0.71], [5.84, 8.24, 0.09], [4.16, 3.76, 1.06], [4.34, 4.38, 6.72], [9.14, 1.8, 4.49], [10.2, 7.23, 5.89], [1.85, 5.67, 6.81], [5.52, 8.96, 3.04], [3.38, 5.87, 9.81], [5.63, 1.44, 6.79], [6.33, 6.03, 2.3], [0.47, 0.05, 5.35], [0.36, 10.01, 8.51], [8.06, 3.53, 1.63], [2.04, 1.23, 0.76], [1.46, 5.4, 3.59], [7.39, 3.64, 7.62], [10.71, 7.98, 3.12], [10.29, 3.88, 5.98], [8.8, 9.71, 10.35], [9.7, 5.11, 3.3], [8.13, 8.85, 3.04], [10.24, 0.05, 2.46], [3.73, 7.08, 5.07], [0.5, 7.12, 9.1], [6.28, 5.55, 9.95], [7.13, 0.52, 1.64], [4.53, 0.22, 0.2], [3.33, 7.08, 1.76], [0.53, 2.97, 2.9], [2.82, 0.75, 7.78], [2.56, 8.68, 6.83], [4.68, 7.31, 7.62], [6.89, 0.19, 4.43], [8.67, 7.21, 0.81], [7.41, 1.26, 9.66], [5.12, 9.16, 5.77]], "Si": [[0.39, 4.59, 2.64], [4.04, 8.09, 6.34]], "Zn": [[8.42, 0.36, 3.19], [4.06, 7.47, 10.7], [4.37, 2.95, 2.72], [5.58, 0.17, 2.85], [6.18, 7.65, 8.93], [0.92, 3.97, 7.34], [6.35, 10.39, 6.78], [7.61, 5.18, 8.5], [8.5, 3.42, 3.47], [1.51, 5.63, 10.01], [9.34, 7.06, 9.73], [4.43, 5.52, 2.01], [3.63, 5.69, 7.9], [9.2, 0.09, 5.86], [3.86, 8.16, 3.47], [9.07, 7.23, 3.82], [6.1, 2.0, 4.94], [6.38, 2.31, 8.44], [0.66, 9.74, 3.76], [1.53, 7.43, 2.27], [6.72, 7.9, 1.84], [6.34, 5.38, 4.29], [0.33, 1.51, 1.52], [8.53, 2.99, 6.3], [1.49, 10.41, 6.94], [8.4, 7.55, 6.55], [10.66, 5.56, 5.14], [3.58, 2.09, 0.05], [4.78, 4.41, 10.04], [7.88, 2.02, 0.6], [1.0, 7.39, 7.05]]}}, "density": {"method": "The volume that VASP's r²SCAN+rVV10 gave after the learned potential's quench.", "known_error": "It was 4% from the measured density (root mean square) in 45 oxide glasses and dense films.", "g_per_cm3": 5.58}, "thermal_conductivity": {"method": "Calculated by the harmonic theory of Allen and Feldman, in r²SCAN+rVV10 without spin, by our plane-wave PAW DFT code. That relaxed the cell's atoms again at its volume, to 0.003 eV/Å, and found its force constants by perturbation theory, at 500 eV and Γ. They were interpolated to 4×4×4 wavevectors, with the long-ranged forces of the Born charges. A mode's diffusivity sums its couplings to the others by the heat flux, and we gave that sum's delta function a Gaussian's standard deviation of 0.95 meV, which is four spacings of the lower half of the modes. The modes have Bose–Einstein statistics, and the structure is frozen at every temperature. Anharmonicity, the long free paths of sound waves, any electrons' heat and a film's interfaces are left out.", "known_error": "It usually reads low, and it failed its check on films. For about 55 bulk oxide glasses at room temperature, it gave a median 0.8 of the measured value, and 0.65 to 1.1 for eight in ten. About a quarter of those were measured as diffusivities, which we multiplied by our own heat capacities. For 19 oxide and nitride films the median was 0.8 too, but that range was 0.5 to 1.6, and it predicted the changes between one laboratory's films no better than assuming none. In–Zn and In–Ga–Zn oxides read 0.45 to 0.75, and no oxide of Hf or Zr could be checked. Other temperatures are nearly unchecked, and the cold values can be much lower still, as Si₃N₄'s was at 100 K.", "at_300_k_w_per_m_k": 0.699, "along_x_y_and_z_at_300_k_w_per_m_k": [0.645, 0.693, 0.759], "by_temperature_w_per_m_k": {"100 K": 0.43, "150 K": 0.544, "200 K": 0.617, "250 K": 0.666, "300 K": 0.699, "400 K": 0.738, "500 K": 0.759, "600 K": 0.772}}, "dielectric_response": {"method": "Perturbation theory in r²SCAN+rVV10 by our DFT code, on a shifted 2×2×2 mesh, with the ions' part from the harmonic modes at Γ. One soft mode can dominate that part in a cell.", "known_error": "These weren't themselves checked against measurements. In 356 oxide cells both constants were a median 2% above those of a method in VASP, whose static constant erred by about 25% against measured oxides. That one was 1.6 to 1.8 times too high for five of nine films with much La or Zr, and only 0.4 to 0.6 of the four highest measured constants, those of Nb₂O₅, SrTa₂O₆, LaLuO₃ and a bismuth borate.", "electronic_dielectric_constant": 4.08, "static_dielectric_constant": 12.9, "mean_born_charges_e": {"Ga": 2.92, "In": 3.1, "O": -2.03, "Si": 3.22, "Zn": 2.08}}, "notes_on_the_results": {"remarks": ["1 of the 6 melts showed Bragg peaks at first, and ended amorphous only when cooled again, faster."]}, "run_times": ["r²SCAN+rVV10 relaxation, perturbation theory with a field and Allen–Feldman sums in our DFT code (98 atoms): 657 s on 16 vCPUs (AMD EPYC)."]}